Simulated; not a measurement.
{"series": "Wet etching by HF, with 3 further water molecules: M(OH)F₂–OM(OH)₃", "what_changes": "the element M", "about": "These values are gathered from the members' own records, and the series may have further members that aren't given here. A pair of members is compared in the methods that have both. The methods disagree on it if two put it in opposite orders, each by more than any stated margin, and it's otherwise too close to tell if one is within that margin. Signs are counted likewise. A percentage is null where the mean size is within the margin. Agreement between methods doesn't show that they're right.", "quantities": [{"quantity": "the free-energy barrier at 25 °C, in kJ/mol, as the largest rise from the separate reactants, their complex or an intermediate", "methods_and_checks": ["Each cluster is a free molecule, whose name gives the bond that breaks after a dash, or as atoms 1 and 2 of its SMILES, and one step's rate isn't a film's etch rate. The functionals' values are def2-TZVPD single points by PySCF 2.15.1, in SMD water unless another continuum is named, on B3LYP-D4's structures, which a learned potential proposed, and with B3LYP-D4's vibrations. Any CCSD(T) is Psi4 1.11's DLPNO, with MP2's correction to the basis limit and ωB97M-V's solvation. The separate reactants are the cluster alone, and the etchant with its waters, each at 1 mol/L but for water, which is pure. Every method's barrier is along the path whose top is the lowest found by ωB97M-V, though it may start from a minimum beside that path, and every method's highest free energy is on that same path, which needn't be the lowest by the other methods. These calculations missed their check against measurements. ωB97M-V's barriers are 13 kJ/mol (17%) off on average for molecules in water, and order 49 of 53 clearly different pairs rightly, but its differences are about as far off as the measured ones are large. Against films' etch rates it's 27 kJ/mol (30%) off for Si, Ge and their compounds, and 44 (54%) too low for metals' oxides. It orders only 24 of 35 clear pairs of films rightly, and wrongly makes nitride faster than silica in dilute HF, and Ge slower than Si in H₂O₂.", {"for": ["Sn(OH)F₂–OSn(OH)₃", "Ti(OH)F₂–OTi(OH)₃", "Zr(OH)F₂–OZr(OH)₃", "Hf(OH)F₂–OHf(OH)₃"], "about": "A metal starts with at most four neighbours here, fewer than it has in many solids, and so may react far more easily than its film. Its levels include its uptake of water, which is taken to be fast, so they aren't like for like with a nonmetal's. It can take up only the case's own few waters, which it shares with any second metal, so it may still have too few."}], "members": [{"member": "Si(OH)F₂–OSi(OH)₃", "note": "Associative.", "ωB97M-V": 32.4, "PBE0-D3(BJ)": 31.5, "r²SCAN-D4": 26.1, "LC-ωPBE-D3(BJ)": 35.3, "ωB97M-V in C-PCM": 34.8}, {"member": "Ge(OH)F₂–OGe(OH)₃", "note": "Associative.", "ωB97M-V": 42.7, "PBE0-D3(BJ)": 36.4, "r²SCAN-D4": 38.6, "LC-ωPBE-D3(BJ)": 41.3, "ωB97M-V in C-PCM": 50.8}, {"member": "Sn(OH)F₂–OSn(OH)₃", "note": "Binding first.", "ωB97M-V": 63.4, "PBE0-D3(BJ)": 59.5, "r²SCAN-D4": 65.4, "LC-ωPBE-D3(BJ)": 65.4, "ωB97M-V in C-PCM": 68.3}, {"member": "Ti(OH)F₂–OTi(OH)₃", "note": "Binding first. Its record lists a doubt.", "ωB97M-V": 59.4, "LC-ωPBE-D3(BJ)": 50.1, "ωB97M-V in C-PCM": 82.0}, {"member": "Zr(OH)F₂–OZr(OH)₃", "note": "Binding first.", "ωB97M-V": 53.4, "PBE0-D3(BJ)": 47.9, "r²SCAN-D4": 50.7, "LC-ωPBE-D3(BJ)": 55.1, "ωB97M-V in C-PCM": 65.0}, {"member": "Hf(OH)F₂–OHf(OH)₃", "note": "Binding first.", "ωB97M-V": 63.2, "PBE0-D3(BJ)": 57.7, "r²SCAN-D4": 58.7, "LC-ωPBE-D3(BJ)": 65.1}]}, {"quantity": "the path's highest free energy above the separate reactants at 25 °C, in kJ/mol", "methods_and_checks": ["Each cluster is a free molecule, whose name gives the bond that breaks after a dash, or as atoms 1 and 2 of its SMILES, and one step's rate isn't a film's etch rate. The functionals' values are def2-TZVPD single points by PySCF 2.15.1, in SMD water unless another continuum is named, on B3LYP-D4's structures, which a learned potential proposed, and with B3LYP-D4's vibrations. Any CCSD(T) is Psi4 1.11's DLPNO, with MP2's correction to the basis limit and ωB97M-V's solvation. The separate reactants are the cluster alone, and the etchant with its waters, each at 1 mol/L but for water, which is pure. Every method's barrier is along the path whose top is the lowest found by ωB97M-V, though it may start from a minimum beside that path, and every method's highest free energy is on that same path, which needn't be the lowest by the other methods. These calculations missed their check against measurements. ωB97M-V's barriers are 13 kJ/mol (17%) off on average for molecules in water, and order 49 of 53 clearly different pairs rightly, but its differences are about as far off as the measured ones are large. Against films' etch rates it's 27 kJ/mol (30%) off for Si, Ge and their compounds, and 44 (54%) too low for metals' oxides. It orders only 24 of 35 clear pairs of films rightly, and wrongly makes nitride faster than silica in dilute HF, and Ge slower than Si in H₂O₂.", {"for": ["Sn(OH)F₂–OSn(OH)₃", "Ti(OH)F₂–OTi(OH)₃", "Zr(OH)F₂–OZr(OH)₃", "Hf(OH)F₂–OHf(OH)₃"], "about": "A metal starts with at most four neighbours here, fewer than it has in many solids, and so may react far more easily than its film. Its levels include its uptake of water, which is taken to be fast, so they aren't like for like with a nonmetal's. It can take up only the case's own few waters, which it shares with any second metal, so it may still have too few."}], "members": [{"member": "Si(OH)F₂–OSi(OH)₃", "ωB97M-V": 32.4, "PBE0-D3(BJ)": 31.5, "r²SCAN-D4": 24.2, "LC-ωPBE-D3(BJ)": 35.3, "ωB97M-V in C-PCM": 34.8}, {"member": "Ge(OH)F₂–OGe(OH)₃", "ωB97M-V": 20.4, "PBE0-D3(BJ)": 17.3, "r²SCAN-D4": 8.0, "LC-ωPBE-D3(BJ)": 21.2}, {"member": "Sn(OH)F₂–OSn(OH)₃", "ωB97M-V": -77.4, "PBE0-D3(BJ)": -58.9, "r²SCAN-D4": -83.0, "LC-ωPBE-D3(BJ)": -74.4}, {"member": "Ti(OH)F₂–OTi(OH)₃", "ωB97M-V": -6.9, "PBE0-D3(BJ)": 23.9, "LC-ωPBE-D3(BJ)": 2.0, "ωB97M-V in C-PCM": 0.7}, {"member": "Zr(OH)F₂–OZr(OH)₃", "ωB97M-V": -66.9, "PBE0-D3(BJ)": -45.1, "r²SCAN-D4": -62.9, "LC-ωPBE-D3(BJ)": -62.8, "ωB97M-V in C-PCM": -114.0}, {"member": "Hf(OH)F₂–OHf(OH)₃", "ωB97M-V": -85.7, "PBE0-D3(BJ)": -60.1, "r²SCAN-D4": -76.6, "LC-ωPBE-D3(BJ)": -83.5, "ωB97M-V in C-PCM": -123.1}]}, {"quantity": "the free energy of the whole reaction with the neutral reagent, between separate molecules with no explicit water at 25 °C, in kJ/mol", "methods_and_checks": ["Each cluster is a free molecule, whose name gives the bond that breaks after a dash, or as atoms 1 and 2 of its SMILES, and one step's rate isn't a film's etch rate. The functionals' values are def2-TZVPD single points by PySCF 2.15.1, in SMD water unless another continuum is named, on B3LYP-D4's structures, which a learned potential proposed, and with B3LYP-D4's vibrations. Any CCSD(T) is Psi4 1.11's DLPNO, with MP2's correction to the basis limit and ωB97M-V's solvation. The separate reactants are the cluster alone, and the etchant with its waters, each at 1 mol/L but for water, which is pure.", "Against eight measured equilibria, ωB97M-V's net reactions are 28 kJ/mol (109%) too favourable for the four in which HF replaces a borate's OH, and 6 (47%) off on average for the rest.", "Against the NBS tables (Wagman et al., J. Phys. Chem. Ref. Data 11, Suppl. 2, 1982), ωB97M-V in SMD hydrates a lone HF 14 kJ/mol (43%) too weakly, and a water 4 kJ/mol (16%) too strongly, which by itself makes the side with HF too high."], "members": [{"member": "Si(OH)F₂–OSi(OH)₃", "ωB97M-V": -22.5, "PBE0-D3(BJ)": -21.0, "r²SCAN-D4": -25.7, "LC-ωPBE-D3(BJ)": -18.8, "CCSD(T)": -22.6, "ωB97M-V in C-PCM": -18.9}, {"member": "Ge(OH)F₂–OGe(OH)₃", "ωB97M-V": -12.0, "PBE0-D3(BJ)": -10.8, "r²SCAN-D4": -14.8, "LC-ωPBE-D3(BJ)": -11.2, "CCSD(T)": -8.1, "ωB97M-V in C-PCM": -4.5}, {"member": "Sn(OH)F₂–OSn(OH)₃", "ωB97M-V": -24.2, "PBE0-D3(BJ)": -22.0, "r²SCAN-D4": -25.1, "LC-ωPBE-D3(BJ)": -25.0, "CCSD(T)": -17.5, "ωB97M-V in C-PCM": -16.4}, {"member": "Ti(OH)F₂–OTi(OH)₃", "ωB97M-V": -22.9, "PBE0-D3(BJ)": -19.0, "r²SCAN-D4": -23.1, "LC-ωPBE-D3(BJ)": -25.1, "CCSD(T)": -8.9, "ωB97M-V in C-PCM": -19.6}, {"member": "Zr(OH)F₂–OZr(OH)₃", "ωB97M-V": -43.6, "PBE0-D3(BJ)": -38.9, "r²SCAN-D4": -42.2, "LC-ωPBE-D3(BJ)": -46.6, "CCSD(T)": -33.0, "ωB97M-V in C-PCM": -42.5}, {"member": "Hf(OH)F₂–OHf(OH)₃", "ωB97M-V": -42.6, "PBE0-D3(BJ)": -39.4, "r²SCAN-D4": -42.6, "LC-ωPBE-D3(BJ)": -45.9, "CCSD(T)": -34.7, "ωB97M-V in C-PCM": -39.4}], "agreement": {"margin": 4.0, "all methods": {"on_each_member's_sign": {"agree": 6, "disagree": 0}, "on_each_pair's_order": {"agree": 10, "disagree": 2, "too_close_to_tell": 3}}, "PBE0-D3(BJ) against ωB97M-V": {"on_each_member's_sign": {"agree": 6, "disagree": 0}, "on_each_pair's_order": {"agree": 11, "disagree": 0, "too_close_to_tell": 4}, "mean_difference": 2.78, "mean_absolute_difference_as_percent_of_the_mean_size": 10.0, "mean_absolute_difference_in_changes_between_members_as_percent_of_their_mean_size": 11.7}, "r²SCAN-D4 against ωB97M-V": {"on_each_member's_sign": {"agree": 6, "disagree": 0}, "on_each_pair's_order": {"agree": 11, "disagree": 0, "too_close_to_tell": 4}, "mean_difference": -0.95, "mean_absolute_difference_as_percent_of_the_mean_size": 5.1, "mean_absolute_difference_in_changes_between_members_as_percent_of_their_mean_size": 14.6}, "LC-ωPBE-D3(BJ) against ωB97M-V": {"on_each_member's_sign": {"agree": 6, "disagree": 0}, "on_each_pair's_order": {"agree": 11, "disagree": 0, "too_close_to_tell": 4}, "mean_difference": -0.8, "mean_absolute_difference_as_percent_of_the_mean_size": 8.2, "mean_absolute_difference_in_changes_between_members_as_percent_of_their_mean_size": 21.8}, "CCSD(T) against ωB97M-V": {"on_each_member's_sign": {"agree": 6, "disagree": 0}, "on_each_pair's_order": {"agree": 10, "disagree": 0, "too_close_to_tell": 5}, "mean_difference": 7.17, "mean_absolute_difference_as_percent_of_the_mean_size": 25.7, "mean_absolute_difference_in_changes_between_members_as_percent_of_their_mean_size": 41.8}, "ωB97M-V in C-PCM against ωB97M-V": {"on_each_member's_sign": {"agree": 6, "disagree": 0}, "on_each_pair's_order": {"agree": 11, "disagree": 0, "too_close_to_tell": 4}, "mean_difference": 4.42, "mean_absolute_difference_as_percent_of_the_mean_size": 15.8, "mean_absolute_difference_in_changes_between_members_as_percent_of_their_mean_size": 21.3}}}]}